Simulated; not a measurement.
{"title": "On α-AlF₃(01-12) with one added AlF₃ unit, one Al atom takes 3 Me₂amd in exchange for the surface's halide", "sort": "ligand exchange", "process": "A model of a step in thermal atomic layer etching. Materials and reagents are varied systematically, so this pair needn't be a known or workable etch.", "surface": "α-AlF₃(01-12) with one added AlF₃ unit. The reacting atom is the added Al. It starts with 5 F as neighbours, of which 1 F is terminal.", "notation": "Each energy is that of its equation's right side less the left, so it's negative where energy is released. What isn't in square brackets is a gas. Me₂amd is N,N'-dimethylacetamidinate.", "series": [{"series": "On fluorides and fluorinated surfaces, a metal atom takes 3 Me₂amd in exchange for the surface's halide", "what_changes": "the surface", "here": "α-AlF₃(01-12) with one added AlF₃ unit"}, {"series": "On surfaces of AlF₃, a metal atom takes 3 Me₂amd in exchange for the surface's halide", "what_changes": "the face or the site", "here": "α-AlF₃(01-12) with one added AlF₃ unit"}, {"series": "On α-AlF₃(01-12) with one added AlF₃ unit, one Al atom takes 3 of an anionic ligand in exchange for the surface's halide", "what_changes": "the ligand", "here": "Me₂amd"}, {"series": "On α-AlF₃(01-12) with one added AlF₃ unit, one Al atom takes one Me₂amd after another", "what_changes": "their number", "here": 3}, {"series": "On fluorides and fluorinated surfaces, a metal atom takes as many Me₂amd as its valence", "what_changes": "the surface", "here": "α-AlF₃(01-12) with one added AlF₃ unit"}], "method": {"slab": "The slab was cut from the crystal, at r²SCAN+rVV10's lattice, as a stoichiometric and nonpolar one whose ending the learned potential PET-MAD chose. Both its sides were relaxed in r²SCAN+rVV10 before its lowest atoms were held. One formula unit was then put on top, in the lowest place that the potential found, as a model of a rough surface. For this record DFT relaxed all but the 56 held atoms of the slab's 196 (Al₄₉F₁₄₇), in a periodic cell of 13.87 by 13.87 Å at 88° (1.92 nm²) that is 32.5 Å high.", "dft": "Plane-wave PAW DFT in our DFT code, with a cutoff of 570 eV (around which the plane waves fade out), the Γ point alone, Gaussian smearing of 0.02 eV and a dipole correction. Each gas is one molecule in a box, at the same cutoff. Structures were converged on r²SCAN+rVV10's own forces, to 0.03 eV/Å unless a doubt says otherwise, by our optimiser, in which a learned potential only chooses the next point. Each energy is then a single point with a search for lower electronic states, magnetic ones included. The values in HSE06-D3(BJ), rev-vdW-DF2, RPBE and ωB97M-V are such single points on r²SCAN+rVV10's structures, and not those methods' own minima or saddles. RPBE has no dispersion term, so can put a state that dispersion binds, as it does a large adsorbed molecule, far too high.", "search": "Each changed surface was searched with the potential PET-MAD-S 1.6, learned from r²SCAN without spin, with D3(BJ) added, in 480 to 528 relaxations from random starts, short hot dynamics, ligands placed anew and hops of anions. Only forms in which every ligand is whole and bonded to the reacting atom, and no other metal atom has moved by over 1.6 Å, were counted. Those counts include a deeper search, from new starts and with more moves of anions, for the surface with 2 Me₂amd on its Al atom and 2 F fewer, the surface with 3 Me₂amd on its Al atom and 3 F fewer and the surface without its Al atom and 3 F. The vacancy was also searched without the limit on moves, which gained 0.1 eV at most. More starts were then made from these states' forms and their relatives' (with other ligands, or more or fewer, on this slab or a like one), and most were first relaxed and ranked with a second learned potential. Such a start led DFT to the given form of [the surface with 3 Me₂amd on its Al atom and 3 F fewer]. This record's counts and times leave out that ranking, and the starts that weren't kept. Molecules' shapes and spins were searched with the learned potential OrbMol-v2. DFT relaxed the lowest one or few of each, and its own lowest is given. A lower form may exist.", "crystal": "The bulk crystal is AlF₃ in the space group R-3c, relaxed in r²SCAN+rVV10, with a 5×5×5 mesh of k-points."}, "known_errors": ["This sort missed our check against the temperatures at which chlorosilanes and TiCl₄ begin to etch fluoride powders, which tests only an order. Over 17 cases, the energy of an atom's whole removal from one flat face in r²SCAN+rVV10 put 28 of 38 like pairs (74%) in the measured order, where the mark was 75% and chance gives 50%. Those cases rest on seven slabs, and no other ligand or sort of surface was tested.", "A search with twice the effort and another seed led DFT to a form of one of the changed surfaces over 0.1 eV lower in 11 of 46 repeated cases (by up to 1.33 eV). Those repeats were made without any deeper search. On halides, slabs with 1.5 to 2.1 times the atoms changed 12 cases' energies by 0.076 eV on average (2.1% of their mean size), and by at most 0.22. VASP, on the same structures and where it found the same total moments, changed 26 cases' energies by 0.035 eV on average (1.3% of their mean size), and by at most 0.18. A finer k-mesh changed 24 cases' energies by 0.007 eV on average (0.2% of their mean size), and by at most 0.08.", "With two or more ligands on the atom, one search alone can miss a far lower form. ", "Molecules and crystals passed our check of the changes between like cases, against measured or tabulated enthalpies, which include the vibrations that these energies lack. r²SCAN+rVV10's mean errors, with their shares of the enthalpies' mean size, were 0.17 eV (5%) for 19 sublimations of halides, 0.10 eV (9%) for 13 gaseous dimers and adducts, 0.31 eV (33%) for 9 gas reactions that each exchange two to four F for Cl (half of it from InF₃ alone) and 0.33 eV (35%) for 4 reactions that form gaseous acetylacetonates. In the first two groups its values mostly lie above the enthalpies. On r²SCAN+rVV10's structures the four shares were 4, 8, 50 and 52% in HSE06-D3(BJ); 11, 10, 39 and 46% in rev-vdW-DF2; 43, 42, 41 and 53% in RPBE; 4, 5, 35 and 24% in ωB97M-V.", "Energies are electronic ones, extrapolated to no smearing, with no zero-point, thermal or entropy terms and no spin–orbit coupling. They hold for this slab and coverage, and the slab's size wasn't varied for this case.", "These are differences between minima. No barrier was calculated, nor any decomposition of the ligands, and each gas is the one written molecule, though some would condense or form larger ones."], "values": [{"quantity": "energy to take up the last ligand from its acid", "definition": "[the surface with 2 Me₂amd on its Al atom and 2 F fewer] + H(Me₂amd) → [the surface with 3 Me₂amd on its Al atom and 3 F fewer] + HF", "eV": {"r²SCAN+rVV10": 1.01, "HSE06-D3(BJ)": 1.05, "rev-vdW-DF2": 1.08, "ωB97M-V": 0.87}}, {"quantity": "energy for the atom to leave with its ligands", "definition": "[the surface with 3 Me₂amd on its Al atom and 3 F fewer] → [the surface without its Al atom and 3 F] + Al(Me₂amd)₃", "eV": {"r²SCAN+rVV10": 3.57, "HSE06-D3(BJ)": 3.11, "rev-vdW-DF2": 2.84, "ωB97M-V": 3.68}}, {"quantity": "energy for the atom to leave as its plain halide", "definition": "[the starting surface] → [the surface without its Al atom and 3 F] + AlF₃", "eV": {"r²SCAN+rVV10": 3.51, "HSE06-D3(BJ)": 3.19, "rev-vdW-DF2": 2.85, "RPBE": 1.82, "ωB97M-V": 3.32}, "agreement": "The 4 methods with dispersion agree on the sign, and span 0.66 eV, or 19% of r²SCAN+rVV10's value. RPBE, without dispersion, has the same sign as r²SCAN+rVV10."}, {"quantity": "energy of the whole removal from this site", "definition": "[the starting surface] + 3 H(Me₂amd) → [the surface without its Al atom and 3 F] + Al(Me₂amd)₃ + 3 HF", "eV": {"r²SCAN+rVV10": 4.45, "HSE06-D3(BJ)": 3.92, "rev-vdW-DF2": 3.78, "RPBE": 3.37, "ωB97M-V": 4.26}, "agreement": "The 4 methods with dispersion agree on the sign, and span 0.67 eV, or 15% of r²SCAN+rVV10's value. RPBE, without dispersion, has the same sign as r²SCAN+rVV10."}, {"quantity": "energy of the whole removal from the bulk crystal", "definition": "[one Al atom's share of the bulk crystal] + 3 H(Me₂amd) → Al(Me₂amd)₃ + 3 HF", "eV": {"r²SCAN+rVV10": 4.37, "HSE06-D3(BJ)": 3.87, "rev-vdW-DF2": 3.76, "RPBE": 3.36, "ωB97M-V": 4.2}, "agreement": "The 4 methods with dispersion agree on the sign, and span 0.61 eV, or 14% of r²SCAN+rVV10's value. RPBE, without dispersion, has the same sign as r²SCAN+rVV10."}], "notes": ["In the search for the surface with 2 Me₂amd on its Al atom and 2 F fewer, the learned potential met a form 0.70 eV below its own lowest, in which a ligand was no longer bonded to the reacting atom, and which DFT didn't calculate. That form was passed over, so the state may be metastable.", "In the search for the surface with 3 Me₂amd on its Al atom and 3 F fewer, the learned potential met a form 1.50 eV below the given one, in which a ligand was no longer bonded to the reacting atom, and which DFT didn't calculate. That form was passed over, so the state may be metastable.", "With 3 Me₂amd, the Al atom has moved 2.1 Å from its site."], "states": {"about": "All of these are r²SCAN+rVV10's, unless a key names another method. An atom's number is its place in the cell, and a bonded neighbour is any atom within about 1.3 times the sum of the covalent radii. A slab's gap and edges are those of the whole thin slab at its k-points, surface states and underside included, so they aren't the material's own. Where a molecule has no bound empty level, its LUMO is a state of its box. The dipole is the whole cell's, and is positive where its positive end is on top. Numbers differ from state to state. Positions are those of the reacting atom, its ligands and their bonded neighbours, or of the atoms around a vacancy, with the vacuum along +z.", "each": [{"state": "the starting surface", "formula": "Al₄₉F₁₄₇", "bonded_neighbours_Å": {"Al193": "F195 1.63, F181 1.83, F196 1.84, F194 1.84, F183 1.85"}, "bonds_that_tie_it_to_the_surface_Å": {"Al193": [1.83, 1.84, 1.84, 1.85]}, "bader_charges_e": {"Al193": 2.64}, "gap_eV": {"r²SCAN+rVV10": 6.67, "HSE06-D3(BJ)": 8.11}, "band_edges_from_the_vacuum_eV": {"r²SCAN+rVV10": {"highest_filled": -9.94, "lowest_empty": -3.27}, "HSE06-D3(BJ)": {"highest_filled": -11.13, "lowest_empty": -3.02}}, "dipole_e_Å": 0.18, "positions_Å": "F181 3.50 0.83 16.38; F183 1.04 3.36 16.57; Al193 2.30 2.06 16.99; F194 1.07 0.82 16.41; F195 2.34 2.02 18.61; F196 3.59 3.25 16.41"}, {"state": "the surface with 2 Me₂amd on its Al atom and 2 F fewer", "formula": "Al₄₉C₈H₁₈N₄F₁₄₅", "other_starts_relaxed_by_dft_lie_higher_by_eV": [0.07, 0.11, 0.11], "bonded_neighbours_Å": {"Al192": "F193 1.77, F181 1.89, N210 1.88, N199 1.90, N214 1.95, C212 2.32"}, "bonds_that_tie_it_to_the_surface_Å": {"Al192": [1.77, 1.89]}, "ligands'_bonds_to_metal_atoms_Å": ["Me₂amd: N195–Al45 1.93, N199–Al192 1.90", "Me₂amd: N210–Al192 1.88, C212–Al192 2.32, N214–Al192 1.95"], "rise_from_its_starting_place_Å": 0.69, "bader_charges_e": {"Al192": 2.58, "N195": -1.41, "N199": -1.48, "N210": -1.48, "N214": -1.45, "sum over the ligands": -1.54}, "gap_eV": {"r²SCAN+rVV10": 3.85, "HSE06-D3(BJ)": 4.72}, "dipole_e_Å": 1.97}, {"state": "the surface with 3 Me₂amd on its Al atom and 3 F fewer", "formula": "Al₄₉C₁₂H₂₇N₆F₁₄₄", "other_starts_relaxed_by_dft_lie_higher_by_eV": [0.12, 0.12, 0.34, 0.4, 0.4, 0.47, 0.5], "bonded_neighbours_Å": {"Al192": "F193 1.81, N198 1.91, N224 1.92, N228 2.01, N213 2.06, C226 2.39"}, "bonds_that_tie_it_to_the_surface_Å": {"Al192": [1.81]}, "ligands'_bonds_to_metal_atoms_Å": ["Me₂amd: N194–Al42 1.98, N198–Al192 1.91", "Me₂amd: N209–Al34 2.04, N213–Al35 2.08, N213–Al192 2.06", "Me₂amd: N224–Al192 1.92, C226–Al192 2.39, N228–Al192 2.01"], "rise_from_its_starting_place_Å": 0.69, "bader_charges_e": {"Al192": 2.55, "N194": -1.39, "N198": -1.43, "N209": -1.38, "N213": -1.45, "N224": -1.48, "N228": -1.44, "sum over the ligands": -2.34}, "gap_eV": {"r²SCAN+rVV10": 3.32, "HSE06-D3(BJ)": 4.34}, "band_edges_from_the_vacuum_eV": {"r²SCAN+rVV10": {"highest_filled": -5.08, "lowest_empty": -1.76}, "HSE06-D3(BJ)": {"highest_filled": -5.65, "lowest_empty": -1.31}}, "dipole_e_Å": 2.97, "positions_Å": "Al34 4.00 3.76 14.74; Al35 3.96 0.42 14.74; Al42 3.69 -3.06 14.93; Al192 2.35 0.03 17.67; F193 1.12 0.12 16.34; N194 3.88 -3.23 16.90; C195 4.91 -4.18 17.33; C196 2.97 -2.96 17.84; C197 2.84 -3.92 18.99; N198 2.18 -1.87 17.81; C199 0.96 -1.93 18.65; H200 5.53 -4.43 16.49; H201 5.56 -3.73 18.09; H202 4.49 -5.12 17.70; H203 3.79 -3.98 19.52; H204 2.62 -4.92 18.62; H205 2.08 -3.63 19.70; H206 0.26 -1.16 18.30; H207 0.43 -2.87 18.52; H208 1.17 -1.75 19.71; N209 4.17 3.20 16.70; C210 4.31 4.42 17.51; C211 4.37 2.08 17.32; C212 5.01 2.14 18.68; N213 4.04 0.78 16.79; C214 5.02 -0.25 17.33; H215 3.70 5.21 17.08; H216 5.35 4.75 17.52; H217 3.96 4.27 18.53; H218 4.32 2.58 19.40; H219 5.32 1.19 19.08; H220 5.88 2.80 18.62; H221 6.04 0.11 17.29; H222 4.96 -1.16 16.75; H223 4.79 -0.51 18.36; N224 1.36 1.36 18.64; C225 0.14 2.14 18.55; C226 1.95 1.07 19.79; C227 1.54 1.61 21.12; N228 2.93 0.19 19.60; C229 3.65 -0.42 20.68; H230 -0.29 2.00 17.56; H231 -0.60 1.82 19.29; H232 0.33 3.21 18.66; H233 0.86 0.90 21.61; H234 2.41 1.73 21.77; H235 1.02 2.55 21.01; H236 2.99 -0.76 21.48; H237 4.40 0.25 21.12; H238 4.18 -1.30 20.30"}, {"state": "H(Me₂amd)", "formula": "C₄H₁₀N₂", "other_starts_relaxed_by_dft_lie_higher_by_eV": [0.05], "bonded_neighbours_Å": {"H1": "N2 1.00"}, "bader_charges_e": {"H1": 0.39, "N6": -1.24}}, {"state": "HF", "formula": "HF", "bonded_neighbours_Å": {"H1": "F2 0.92"}, "bader_charges_e": {"H1": 0.72, "F2": -0.72}}, {"state": "the surface without its Al atom and 3 F", "formula": "Al₄₈F₁₄₄", "bonded_neighbours_Å": {"F180": "Al35 1.66", "F192": "Al45 1.66", "Al45": "F192 1.66, F173 1.84, F169 1.84, F182 1.85, F174 1.86, F168 1.90", "Al34": "F150 1.73, F173 1.76, F149 1.76, F148 1.76, F152 1.76", "Al47": "F146 1.73, F65 1.75, F169 1.76, F145 1.76, F175 1.76", "F182": "Al16 1.76, Al45 1.85", "Al16": "F101 1.73, F102 1.75, F100 1.76, F182 1.76, F103 1.76"}, "gap_eV": {"r²SCAN+rVV10": 6.76, "HSE06-D3(BJ)": 8.2}, "dipole_e_Å": 0.0, "positions_Å": "Al16 -2.95 3.88 14.53; Al34 3.98 3.88 14.53; Al45 0.55 3.86 14.92; Al47 0.38 0.41 14.53; F180 3.59 0.81 16.50; F182 -1.21 4.09 14.41; F192 0.24 4.27 16.49"}, {"state": "Al(Me₂amd)₃", "formula": "AlC₁₂H₂₇N₆", "bonded_neighbours_Å": {"Al1": "N32 1.99, N6 1.99, N17 1.99, N2 1.99, N36 1.99, N21 1.99, C4 2.42, C34 2.42, C19 2.42"}, "bader_charges_e": {"Al1": 2.55, "N2": -1.42, "N6": -1.42, "N17": -1.42, "N21": -1.42, "N32": -1.42, "N36": -1.42}, "homo_lumo_gap_eV": {"r²SCAN+rVV10": 4.02, "HSE06-D3(BJ)": 4.25}, "positions_Å": "Al1 10.33 9.35 9.61; N2 10.95 10.86 10.74; C3 11.96 11.88 10.86; C4 10.08 10.56 11.69; C5 9.90 11.29 12.98; N6 9.37 9.49 11.34; C7 8.26 9.01 12.12; H8 12.56 11.87 9.96; H9 12.64 11.71 11.71; H10 11.54 12.89 10.97; H11 8.88 11.66 13.06; H12 10.06 10.61 13.82; H13 10.59 12.13 13.07; H14 7.45 9.74 12.21; H15 8.55 8.72 13.14; H16 7.85 8.13 11.63; N17 11.86 9.25 8.34; C18 12.35 9.67 7.06; C19 12.45 8.31 9.07; C20 13.76 7.68 8.71; N21 11.71 8.02 10.13; C22 12.15 7.15 11.19; H23 13.37 10.07 7.10; H24 12.34 8.86 6.32; H25 11.70 10.46 6.68; H26 13.68 7.20 7.73; H27 14.07 6.95 9.44; H28 14.53 8.45 8.62; H29 11.36 7.12 11.95; H30 12.32 6.12 10.86; H31 13.06 7.49 11.68; N32 9.02 10.31 8.46; C33 8.49 11.59 8.10; C34 8.47 9.17 8.08; C35 7.32 9.08 7.13; N36 9.08 8.14 8.65; C37 8.80 6.76 8.33; H38 8.47 11.76 7.02; H39 7.47 11.75 8.47; H40 9.12 12.37 8.54; H41 6.46 9.64 7.52; H42 7.01 8.06 6.94; H43 7.58 9.55 6.17; H44 9.49 6.14 8.90; H45 7.78 6.46 8.60; H46 8.95 6.52 7.27"}, {"state": "AlF₃", "formula": "AlF₃", "bonded_neighbours_Å": {"Al1": "F4 1.63, F3 1.63, F2 1.63"}, "bader_charges_e": {"Al1": 2.6, "F4": -0.87}}]}, "run_times": ["r²SCAN+rVV10 relaxation in our DFT code, with the learned potential PET-MAD choosing the steps, 15 runs (192 to 238 atoms): 95 to 674 s each on 16 vCPUs (AMD EPYC, AMD EPYC 9755, Intel Xeon).", "r²SCAN+rVV10 single point in our DFT code, with a search for lower electronic states, 15 runs (192 to 238 atoms): 101 to 567 s each on 16 vCPUs (AMD EPYC, AMD EPYC 9755, Intel Xeon, Intel Xeon 6975P-C).", "search for low forms with the learned potential PET-MAD and D3(BJ), 9 runs (192 to 238 atoms): 3,416 to 14,466 s each on 16 vCPUs (AMD EPYC).", "search for low forms with the learned potential PET-MAD and D3(BJ) (196 atoms): 4,768 s on 32 vCPUs (AMD EPYC).", "rev-vdW-DF2 single point in our DFT code, with a search for lower electronic states, 5 runs (192 to 238 atoms): 75 to 212 s each on 16 vCPUs (AMD EPYC, AMD EPYC 9755, Intel Xeon).", "RPBE single point in our DFT code, with a search for lower electronic states, 5 runs (192 to 238 atoms): 63 to 174 s each on 16 vCPUs (AMD EPYC, AMD EPYC 9755, Intel Xeon).", "HSE06-D3(BJ) single point in our DFT code, with a search for lower electronic states (196 atoms): 17 s on one H200.", "ωB97M-V single point in our DFT code, with a search for lower electronic states (196 atoms): 52 s on one H200.", "HSE06-D3(BJ) single point in our DFT code, with a search for lower electronic states, 3 runs (192 to 224 atoms): 418 to 1,011 s each on 16 vCPUs (AMD EPYC, Intel Xeon).", "a run of our DFT code that needed more memory, 2 runs (46 to 224 atoms): 228 to 476 s each on 16 vCPUs (AMD EPYC, Intel Xeon).", "ωB97M-V single point in our DFT code, with a search for lower electronic states (224 atoms): 2,969 s on 32 vCPUs (AMD EPYC 9755).", "HSE06-D3(BJ) single point in our DFT code, with a search for lower electronic states (238 atoms): 23 s on one H100.", "ωB97M-V single point in our DFT code, with a search for lower electronic states (238 atoms): 63 s on one H100.", "search for a molecule's low forms with the learned potential OrbMol-v2, 4 runs (2 to 46 atoms): 16 to 192 s each on 8 vCPUs (AMD EPYC, Intel Xeon).", "r²SCAN+rVV10 relaxation of a molecule in our DFT code, with the learned potential OrbMol-v2 choosing the steps, 5 runs (2 to 46 atoms): 12 to 126 s each on 16 vCPUs (AMD EPYC).", "r²SCAN+rVV10 single point of a molecule in our DFT code, with a search for lower electronic states, 4 runs (2 to 16 atoms): 29 to 47 s each on 8 vCPUs (AMD EPYC).", "rev-vdW-DF2 single point of a molecule in our DFT code, with a search for lower electronic states, 3 runs (2 to 16 atoms): 18 to 47 s each on 8 vCPUs (AMD EPYC).", "RPBE single point of a molecule in our DFT code, with a search for lower electronic states, 3 runs (2 to 16 atoms): 9 to 29 s each on 8 vCPUs (AMD EPYC).", "HSE06-D3(BJ) single point of a molecule in our DFT code, with a search for lower electronic states, 2 runs (16 to 46 atoms): 27 to 147 s each on 16 vCPUs (AMD EPYC).", "ωB97M-V single point of a molecule in our DFT code, with a search for lower electronic states (16 atoms): 129 s on 16 vCPUs (AMD EPYC).", "HSE06-D3(BJ) single point of a molecule in our DFT code, with a search for lower electronic states, 2 runs (2 to 4 atoms): 19 to 20 s each on 8 vCPUs (AMD EPYC).", "ωB97M-V single point of a molecule in our DFT code, with a search for lower electronic states, 2 runs (2 to 4 atoms): 63 to 66 s each on 8 vCPUs (AMD EPYC).", "ωB97M-V single point in our DFT code, with a search for lower electronic states, 2 runs (192 atoms): 1,727 to 2,219 s each on 16 vCPUs (AMD EPYC).", "r²SCAN+rVV10 single point of a molecule in our DFT code, with a search for lower electronic states (46 atoms): 91 s on 16 vCPUs (AMD EPYC).", "rev-vdW-DF2 single point of a molecule in our DFT code, with a search for lower electronic states (46 atoms): 65 s on 16 vCPUs (Intel Xeon).", "RPBE single point of a molecule in our DFT code, with a search for lower electronic states (46 atoms): 68 s on 16 vCPUs (Intel Xeon).", "ωB97M-V single point of a molecule in our DFT code, with a search for lower electronic states (46 atoms): 664 s on 32 vCPUs (AMD EPYC 9755).", "r²SCAN+rVV10 single point of the bulk crystal in our DFT code, with a search for lower electronic states (8 atoms): 4 s on 16 vCPUs (AMD EPYC).", "rev-vdW-DF2 single point of the bulk crystal in our DFT code, with a search for lower electronic states (8 atoms): 4 s on 16 vCPUs (AMD EPYC).", "RPBE single point of the bulk crystal in our DFT code, with a search for lower electronic states (8 atoms): 3 s on 16 vCPUs (AMD EPYC).", "HSE06-D3(BJ) single point of the bulk crystal in our DFT code, with a search for lower electronic states (8 atoms): 42 s on 16 vCPUs (AMD EPYC).", "ωB97M-V single point of the bulk crystal in our DFT code, with a search for lower electronic states (8 atoms): 23 s on one H200."]}